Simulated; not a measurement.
{"formula": "Sc4MgPd3", "space_group": "P4/mmm", "property": "orbital make-up of the electronic states", "method": {"name": "r²SCAN, with Löwdin's projections of the states", "program": "our DFT code", "known_error": "In our tests on 61 crystals, our DFT code and VASP agreed within 0.05 eV on a centre and 1 point on a share nine times in ten, but another choice of orbitals often changes a share by 10 to 60% of itself, and typically moves a centre by 0.1 eV, or by 0.3 for an early metal's d and 0.7 for a metal's p."}, "notes": ["Our DFT code projects the states on free atoms' orbitals, made orthogonal by Löwdin's method, and our own script averages over energy, so counts and shares are approximate.", "A shell's centre is the mean energy of the middle 80% of its filled states, over all its element's atoms, and its marks are the means around their 10% and 90% points. Its count includes its share of the bonds, so a formally empty shell has one too.", "Energies are from the Fermi level, and states are counted down to −12 eV, or −17 for Sc 3d. A shell may have gaps between its marks, so its centre is a mean and needn't be a level. Weight in a distant band can pull a mark far out, and the centre too.", "Densities of states are of both spins, and are converged to about 5%, except beside narrow peaks and in dips. Those at the Fermi level are averaged over about 0.1 eV, so beside a steep edge they take in its tail.", "The rest of the states lies in shells that aren't named, such as most elements' outer s, or in no orbital, as between the atoms. Most metals' empty p shells aren't projected on, so their neighbours' counts and shares take in part of that weight.", "The d shell of Sc is wide enough to take in part of the neighbours' states, so its weight in the filled states and at the Fermi level can be too high."], "values": {"filled_shells": {"Sc 3d": {"electrons_per_atom": 1.8, "centre_eV": -1.94, "lower_mark_eV": -4.2, "upper_mark_eV": -0.2}, "Pd 4d": {"electrons_per_atom": 9.3, "centre_eV": -3.59, "lower_mark_eV": -4.4, "upper_mark_eV": -2.6}}, "states_at_the_fermi_level_per_eV_per_atom": 0.65, "mean_states_per_eV_per_atom_in_ranges_from_the_fermi_level": {"−1.5 to 0 eV": 0.56, "−0.3 to 0 eV": 0.69, "0 to 0.3 eV": 0.58, "0 to 1.5 eV": 1.11}, "shares_at_the_fermi_level_percent": {"Sc 3d": 60, "Pd 4d": 10, "the rest": 30}, "states_at_the_fermi_level_per_eV_per_atom_of_its_element": {"Sc 3d": 0.78, "Pd 4d": 0.17}}, "structure": {"cell": {"a": 4.717, "c": 6.748}, "sites": [["Sc", "4i", 0, 0.5, 0.2613], ["Mg", "1a", 0, 0, 0], ["Pd", "1b", 0, 0, 0.5], ["Pd", "1c", 0.5, 0.5, 0], ["Pd", "1d", 0.5, 0.5, 0.5]], "relaxed_in": "r²SCAN", "starting_structure": "a calculated one from the Alexandria database"}, "ground_state": {"method": "r²SCAN", "program": "our DFT code", "energy_above_hull_meV_per_atom": 45, "magnetic_order": "none"}, "notes_on_the_results": {"notes": ["Within 1.5 eV of the Fermi level the density of states, per eV and atom and averaged over about 0.1 eV, is highest (1.66) at +1.05 eV. Within 1.5 eV of the Fermi level it is lowest (0.28) at −1.40 eV."]}, "run_times": {"this_property": ["Our DFT code, r²SCAN single point with density of states (8 atoms, 384 k-points, 1,960-point k-mesh for the density of states): 15 s on 16 vCPUs (AMD EPYC)."]}}